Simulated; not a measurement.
{"formula": "Ag2AuSn2", "space_group": "P-1", "property": "electric field gradients and quadrupole couplings", "method": {"name": "r²SCAN", "program": "dft", "known_error": "These runs use's own PAW data, which differ from the ground state's."}, "notes": ["The gradients are for atoms at rest. Vzz is the tensor's principal value of largest size. A coupling is the size of eQVzz/h, for the isotope's tabulated quadrupole moment Q (Stone, IAEA, INDC(NDS)-0833, 2021).", "Spin–orbit coupling is left out, which can move the gradients at and beside Au and Sn. In our tests it moved some heavy elements' by next to nothing, and Bi's in Bi₂Se₃ by over half.", "The remaining notes are on the crystal's structure and ground state.", "The crystal's structure is within 0.1 Å of space group C2/m.", "r²SCAN puts grey tin, the reference for Sn, about 0.1 eV per atom too far below white tin, the metal (against the real difference in Mehl et al., arXiv:2010.07168). So a metal's formation energy can be about 0.1 eV too high for each Sn atom, as our fit to measured intermetallics also finds, with a wide scatter. That changes its energy above the hull only where elemental Sn is a competing phase."], "caution": "Some of these results are doubtful; see the notes after them.", "values": {"sites": {"Ag": {"Vzz_1e21_V_per_m2": -3.77, "asymmetry": 0.13}, "Au": {"Vzz_1e21_V_per_m2": 12.4, "asymmetry": 0.73, "Vzz_axis": "at 69° to its shortest bond (to Sn)", "isotope": "197Au", "quadrupole_coupling_size_MHz": 164, "highest_NQR_line_MHz": 89.0}, "Sn": {"Vzz_1e21_V_per_m2": -4.61, "asymmetry": 0.46}}}, "structure": {"cell": {"a": 4.212, "b": 5.171, "c": 5.62, "alpha": 82.17, "beta": 89.79, "gamma": 65.89}, "sites": [["Ag", "2i", 0.2996, 0.3999, 0.1782], ["Au", "1a", 0, 0, 0], ["Sn", "2i", 0.392, 0.2187, 0.6844]], "relaxed_in": "r²SCAN", "starting_structure": "a calculated one from the Alexandria database"}, "ground_state": {"method": "r²SCAN", "program": "dft", "energy_above_hull_meV_per_atom": 79, "magnetic_order": "none"}, "notes_on_the_results": {"notes": ["By Löwdin's projections in the DFT code, Au's d orbitals hold 9.68 electrons, and dxy + dx²−y² − (dxz + dyz)/2 − dz² is −0.07, with z along the axis of Vzz. These counts move charge from anions to cations, so they compare only between sites with like neighbours, and to about 0.03 electron. A positive imbalance makes Vzz more positive, but uneven p orbitals, which aren't counted, often outweigh it.", "The gradient at Au is less sure than the known error says. Those of linear gold(I) were 11 to 38% too small, and those of square-planar gold(III) up to 1.9 mm/s off, most of all where the measured one is near zero.", "At Ag and Sn, a coarser mesh of k-points may change the gradient by up to a quarter, or by 0.04 × 10²¹ V/m² where it is small."]}, "run_times": {"this_property": ["r²SCAN single point with electric field gradients (5 atoms, 4,096 k-points): 3.2 min on 16 vCPUs (Intel Xeon).", "r²SCAN single point with electric field gradients on a coarser k-mesh as a check (5 atoms, 1,848 k-points): 96 s on 4 vCPUs (Intel Xeon).", "r²SCAN single point (5 atoms, 960 k-points): 21 s on 16 vCPUs (AMD EPYC).", "Together these used 63 vCPU-minutes."]}}